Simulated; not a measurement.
{"formula": "Rh2TeO6", "space_group": "P4_2/mnm", "property": "Seebeck coefficient against doping and temperature", "of": {"carriers": "electrons"}, "method": {"name": "Boltzmann equation at a constant relaxation time, on r²SCAN's bands with spin–orbit coupling", "program": "The DFT code and BoltzTraP2 26.3.1", "known_error": "In our tests on six undoped semimetals at 300 K, it had the wrong sign in four, and missed the measured coefficients by 9 to 177 μV/K. In later tests with the DFT code on ScAs and WSi₂, whose bands overlap by over 1 eV, it had the right signs, and missed their small coefficients by up to 7 μV/K. In our tests on 18 doped crystals with gaps under 1 eV in r²SCAN, it missed 76 measured coefficients by 24 μV/K in the median, and nine in ten by under 100. Our checks add no k-points between the lines that a note describes, so a value can occasionally be off by several times what they show, above all where many bands cross near an edge, as in a supercell."}, "notes": ["The undoped values hang on the gap, and the coefficient above all on the assumption that electrons and holes have the same relaxation time.", "Each mass is that of one parabolic band with as many electrons and the same conductivity or Seebeck coefficient. Those are of the electrons alone, and count the undoped crystal's own among them.", "The values without an axis are for grains of all orientations side by side.", "While one sign of carrier conducts, the coefficient depends on how the relaxation time changes with energy, and not on its length. The second set of values has scattering in proportion to the density of states, which in doped crystals missed measurements by more, nearly always falling short, and sometimes had the wrong sign.", "Doping only moves the Fermi level in the static crystal's bands, which is crude at 10²¹ per cm³. Phonon drag and polarons are left out, and whether the crystal can be so doped or so heated isn't calculated.", "The remaining notes are on the crystal's structure and ground state.", "The ground state's two gaps alone don't show whether spin–orbit coupling has inverted the bands."], "caution": "Some of these results are doubtful; see the notes after them.", "values": {"net_doping_per_cm3": [1e+18, 1e+19, 1e+20, 1e+21], "seebeck_coefficient_microvolt_per_K": {"300 K": [-196, -218, -208, -67], "600 K": [-156, -158, -168, -113], "900 K": [-142, -143, -146, -129]}, "seebeck_coefficient_with_scattering_by_density_of_states_microvolt_per_K": {"300 K": [-262, -256, -176, -50], "600 K": [-191, -190, -180, -96], "900 K": [-170, -170, -166, -120]}, "seebeck_coefficient_by_axis_microvolt_per_K": {"a": {"300 K": [-212, -230, -210, -66], "600 K": [-162, -164, -172, -113], "900 K": [-146, -146, -148, -129]}, "c": {"300 K": [45, -5, -168, -84], "600 K": [-44, -48, -85, -120], "900 K": [-77, -78, -89, -120]}}, "conductivity_over_relaxation_time_1e18_per_ohm_m_s": {"300 K": [1.0, 1.2, 3.5, 30], "600 K": [7.1, 7.2, 8.4, 30], "900 K": [16, 16, 17, 32]}, "conductivity_over_relaxation_time_by_axis_1e18_per_ohm_m_s": {"a": {"300 K": [1.4, 1.6, 5.1, 44], "600 K": [10, 10, 12, 43], "900 K": [22, 23, 24, 46]}, "c": {"300 K": [0.19, 0.2, 0.41, 3.6], "600 K": [1.1, 1.1, 1.2, 3.7], "900 K": [2.3, 2.3, 2.4, 4.2]}}, "undoped_seebeck_coefficient_microvolt_per_K": {"300 K": -193, "600 K": -156, "900 K": -142}, "undoped_seebeck_coefficient_with_scattering_by_density_of_states_microvolt_per_K": {"300 K": -262, "600 K": -191, "900 K": -170}, "undoped_seebeck_coefficient_by_axis_microvolt_per_K": {"a": {"300 K": -210, "600 K": -162, "900 K": -146}, "c": {"300 K": 51, "600 K": -43, "900 K": -77}}, "undoped_conductivity_over_relaxation_time_1e18_per_ohm_m_s": {"300 K": 1.0, "600 K": 7.1, "900 K": 16}, "undoped_conductivity_over_relaxation_time_by_axis_1e18_per_ohm_m_s": {"a": {"300 K": 1.4, "600 K": 10, "900 K": 22}, "c": {"300 K": 0.19, "600 K": 1.1, "900 K": 2.3}}, "undoped_carriers_of_each_sign_per_cm3": {"300 K": 2.5e+19, "600 K": 1.9e+20, "900 K": 4.7e+20}, "fermi_level_above_the_conduction_band_bottom_eV": {"300 K": [-0.03, -0.03, 0.01, 0.14], "600 K": [-0.01, -0.01, 0.01, 0.13], "900 K": [0.02, 0.02, 0.03, 0.12]}, "conductivity_mass_in_electron_masses": {"300 K": [0.84, 0.84, 0.85, 0.93], "600 K": [0.9, 0.9, 0.91, 0.96], "900 K": [0.96, 0.96, 0.97, 1.0]}, "seebeck_mass_in_electron_masses": {"300 K": [2.5, 2.5, 2.4, 2.3], "600 K": [2.3, 2.3, 2.3, 2.2], "900 K": [2.1, 2.1, 2.1, 2.0]}, "highest_power_factor_over_relaxation_time_1e10_W_per_m_K2_s": {"300 K": 18, "600 K": 40, "900 K": 53}, "doping_at_that_power_factor_per_cm3": {"300 K": 3e+20, "600 K": 7e+20, "900 K": 1e+21}, "seebeck_coefficient_at_that_power_factor_microvolt_per_K": {"300 K": -141, "600 K": -133, "900 K": -129}, "gap_of_these_bands_eV": 0.11}, "structure": {"cell": {"a": 4.585, "c": 9.327}, "sites": [["Rh", "4e", 0, 0, 0.3331], ["Te", "2a", 0, 0, 0], ["O", "4f", 0.3017, 0.3017, 0], ["O", "8j", 0.3094, 0.3094, 0.3373]], "relaxed_in": "r²SCAN", "starting_structure": "a calculated one from the Materials Project"}, "ground_state": {"method": "r²SCAN", "program": "dft", "energy_above_hull_meV_per_atom": 4, "magnetic_order": "none"}, "notes_on_the_results": {"notes": ["The undoped crystal's own electrons and holes change the coefficient by 10 μV/K or more up to 10²⁰ per cm³ at 300 K, up to 10²⁰ at 600 K and up to 10²¹ at 900 K, and the second set's often at heavier doping and lower temperature too. Those values hang on the gap, and on giving electrons and holes the same relaxation time. r²SCAN usually makes a gap too narrow. HSE06 gives these bands a gap of 1.50 eV.", "The bands have a gap of 0.11 eV, against a gap of 0.08 eV without spin–orbit coupling. A narrow gap or an overlap can change much with the method, and these results with it.", "Within 0.3 eV of their bottom, the conduction bands have minima at M (one valley, shared by 2 bands). Valleys with a barrier of under 15 meV between them count as one. Where two bands cross, the interpolation can make the crossing look like a valley.", "The sums count the calculated bands' states within 1.2 eV of the band edges, with BoltzTraP2's limit on the Fermi function's argument (fd._FD_XMAX) set to 60. For the second set, our script finds the mean squared velocity at each energy in bins of 0.005 meV, on up to eight randomly shifted k-meshes.", "BoltzTraP2 interpolated the bands from 407 k-points that symmetry leaves distinct, and misses further points near the edges by about 1 meV. The crystal's lattice planes lie up to 9.3 Å apart, so each k-point near a band edge was put on a line of 12 across the zone, at right angles to those planes. As a check, the sums were repeated with lines of half as many, and with a Fourier series that is smoother from one line to the next, and on a coarser mesh of the interpolated bands, each time with other random shifts. That changes the given tables of Seebeck coefficients and conductivities by 1% or less, with a coefficient's size taken as at least 86 μV/K and at most 500.", "The highest power factor is sought among the dopings of 10¹⁷ to 10²¹ per cm³ that give the coefficient the carriers' own sign, and leave the Fermi level within 0.5 eV of the gap. At 900 K it is still rising at one of those limits.", "The remaining notes are on the crystal's structure and ground state.", "In r²SCAN, a gap as narrow as this crystal's is often half the real one, or less."]}, "run_times": {"this_property": ["r²SCAN+SOC single point with band energies, 3 runs (18 atoms, 100 k-points): from 15 s (bands at 30 k-points) to 49 s (bands at 134 k-points) on 16 vCPUs (AMD EPYC), summing to 1.7 min.", "r²SCAN+SOC single point with band energies (18 atoms, 100 k-points, bands at 173 k-points): 1.7 min on 16 vCPUs (Intel Xeon).", "BoltzTraP2, band interpolation and Boltzmann transport, 4 runs (18 atoms, 10 bands): from 18 s to 68 s (both of those: 407 irreducible k-points) on 4 vCPUs (AMD EPYC), summing to 2.0 min.", "BoltzTraP2, band interpolation and search for valleys (18 atoms, 10 bands, 240 irreducible k-points): 3 s on 4 vCPUs (AMD EPYC).", "Together these used 63 vCPU-minutes."]}}